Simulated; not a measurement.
{"formula": "LiSmSn2", "space_group": "Cmcm", "property": "Seebeck coefficient against doping and temperature", "of": {"carriers": "holes"}, "method": {"name": "Boltzmann equation at a constant relaxation time, on r²SCAN's bands with spin–orbit coupling", "program": "VASP 6.6.1 and BoltzTraP2 26.3.1", "known_error": "In our tests on six undoped semimetals at 300 K, it had the wrong sign in four, and missed the measured coefficients by 9 to 177 μV/K. In later tests with our DFT code on ScAs and WSi₂, whose bands overlap by over 1 eV, it had the right signs, and missed their small coefficients by up to 7 μV/K. Our only test on a doped crystal whose bands overlap by over 0.1 eV in r²SCAN was Cu₃SbSe₄, which is really a semiconductor, and there it missed measured coefficients by up to 340 μV/K."}, "notes": ["The bands are VASP's, with its own PAW files, since our DFT code can't give spin–orbit coupling with the PAW files that we made to hold 4f in the core. So their gap without the coupling can differ from the ground state's.", "Each mass is that of one parabolic band with as many holes and the same conductivity or Seebeck coefficient. Those are of the holes alone, and count the undoped crystal's own among them.", "The values without an axis are for grains of all orientations side by side.", "While one sign of carrier conducts, the coefficient depends on how the relaxation time changes with energy, and not on its length. The second set of values has scattering in proportion to the density of states, which in doped crystals missed measurements by more, nearly always falling short, and sometimes had the wrong sign. Among undoped semimetals it had the measured sign in CoSi, NbP, NbAs, TaAs and ScAs, but on r²SCAN's bands not in Fe₂VAl.", "Doping only moves the Fermi level in the static crystal's bands, which is crude at 10²¹ per cm³. Phonon drag and polarons are left out, and whether the crystal can be so doped or so heated isn't calculated.", "The remaining notes are on the crystal's structure and ground state.", "A real form can lie above another if it is made at high pressure or temperature. DFT can also misrank two forms, as r²SCAN puts rutile above anatase, and hcp Co above bcc.", "Sm is calculated as trivalent, with its 4f electrons held in the core, so their moment and levels are left out. Its PAW file is pslibrary's, regenerated with an added f projector that was set by agreement with VASP.", "The ground state's values with spin–orbit coupling are our DFT code's without it, plus the changes that VASP finds in r²SCAN, since our DFT code can't add it with our PAW files that hold 4f electrons in the core."], "caution": "Some of these results are doubtful; see the notes after them.", "values": {"seebeck_coefficient_microvolt_per_K": null}, "structure": {"cell": {"a": 4.482, "b": 18.989, "c": 4.469}, "sites": [["Li", "4c", 0, 0.1752, 0.25], ["Sm", "4c", 0, 0.3916, 0.25], ["Sn", "4c", 0, 0.0444, 0.25], ["Sn", "4c", 0, 0.7502, 0.25]], "relaxed_in": "r²SCAN", "starting_structure": "a calculated one from the Materials Project"}, "ground_state": {"method": "r²SCAN", "program": "our DFT code", "energy_above_hull_meV_per_atom": 53, "magnetic_order_without_4f_moments": "none"}, "notes_on_the_results": {"notes": ["The interpolation misses further points by about 18 meV, which is more than our check allows. So the figures are only a guide, and aren't counted as this crystal's values.", "The undoped crystal's own electrons and holes change the coefficient by 10 μV/K or more up to 10²¹ per cm³ at 300 K, up to 10²¹ at 600 K and up to 10²¹ at 900 K, and the second set's often at heavier doping and lower temperature too. Those values, of which some even have their sign reversed, hang on the overlap, and on giving electrons and holes the same relaxation time. r²SCAN can close a real gap.", "The bands have an overlap of 0.79 eV, against an overlap of 0.80 eV without spin–orbit coupling. A narrow gap or an overlap can change much with the method, and these results with it. The 4f electrons of Sm are held in the core. That leaves out their moments, which would scatter the carriers, and their levels, which may lie in the gap and trap them.", "Within 0.3 eV of their top, the valence bands have maxima at a point near k = (0, 0, 0.15) (2 valleys) and at a point near k = (0.12, 1, 0.07) (4 valleys, 0.12 eV lower). Here k is in the reciprocal axes of the conventional cell. Valleys with a barrier of under 15 meV between them count as one.", "BoltzTraP2 interpolated the bands from 772 k-points that symmetry leaves distinct, and misses further points in and around the overlap by about 18 meV.", "If the real crystal has a gap, even HSE06 may leave it too narrow or closed, since the structure was relaxed without one, which can move the bonds that set it.", "The undoped values hang on the overlap, and the coefficient above all on the assumption that electrons and holes have the same relaxation time. At 300 K the two sets disagree even in its sign, so the bands alone don't settle it.", "No doping that was calculated gives the coefficient the carriers' own sign, so they have no power factor.", "The remaining notes are on the crystal's structure and ground state.", "Another structure of this formula, one built by analogy with a form of LiSmGe₂, in space group Pnma, lies 26 meV per atom below the crystal."]}, "run_times": {"this_property": ["VASP, r²SCAN single point (8 atoms, 32 k-points, light settings): 60 s on 4 vCPUs (Intel Xeon).", "VASP, r²SCAN single point (8 atoms, 280 k-points): 3.0 min on 16 vCPUs (AMD EPYC).", "VASP, r²SCAN single point with band energies (8 atoms, 280 k-points, bands at 134 k-points): 5.9 min on 16 vCPUs (AMD EPYC).", "VASP, r²SCAN+SOC single point with band energies, 4 runs (8 atoms, 270 k-points): from 28 min (bands at 48 k-points) to 80 min (bands at 260 k-points) on 16 vCPUs, summing to 4.2 h.", "BoltzTraP2, band interpolation and Boltzmann transport (8 atoms, 20 bands, 772 irreducible k-points): 25 s on 4 vCPUs (AMD EPYC).", "BoltzTraP2, band interpolation and search for valleys (8 atoms, 20 bands, 772 irreducible k-points): 20 s on 4 vCPUs (AMD EPYC).", "Together these used 70 vCPU-hours."]}}